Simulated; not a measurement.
{"formula": "Rb2Li14Pb3O14", "space_group": "Immm", "property": "refractive index and optical absorption", "method": {"name": "r²SCAN by independent particles, moved to HSE06's gap, without excitons, local fields, phonons or spin–orbit coupling", "program": "dft", "known_error": "In our tests on 54 crystals with direct gaps over 1.2 eV, it missed the refractive index measured below the gap by 3% on average, while Abbe numbers were about a quarter too high, and absorption near the edge was often only half the measured."}, "notes": ["If p, d or f levels of Pb form a band edge, spin–orbit coupling mixes them, which can shrink the spread between polarisations.", "The onsets share the error of HSE06's gap. In our tests on 150 semiconductors to which it gave 1 to 4 eV, HSE06 missed the measured gap by 0.3 eV on average, and was up to about 1 eV too narrow in ionic ones.", "The remaining notes are on the crystal's structure and ground state.", "The gap in r²SCAN is typically 20 to 30% too narrow, by our tests."], "structure": {"cell": {"a": 7.27, "b": 7.958, "c": 12.837}, "sites": [["Rb", "4e", 0.2671, 0, 0], ["Li", "4g", 0, 0.3421, 0], ["Li", "8l", 0, 0.3547, 0.2688], ["Li", "16o", 0.2273, 0.344, 0.1345], ["Pb", "2c", 0.5, 0.5, 0], ["Pb", "4i", 0, 0, 0.228], ["O", "4f", 0.2048, 0.5, 0], ["O", "8l", 0, 0.187, 0.3728], ["O", "8l", 0, 0.2184, 0.1289], ["O", "8m", 0.2915, 0, 0.2497]], "relaxed_in": "r²SCAN", "starting_structure": "a calculated one from the Materials Project"}, "values": {"refractive_index_at_long_wavelengths": 1.85, "electronic_permittivity": 3.43, "refractive_index_at_589_nm": 1.9, "refractive_index_at_589_nm_by_polarisation": {"along a": 1.93, "along b": 1.89, "along c": 1.89}, "birefringence_at_long_wavelengths": 0.035, "birefringence_at_589_nm": 0.041, "abbe_number": 21, "onset_of_direct_absorption_at_1_per_μm_eV": 3.69, "onset_above_band_gap_eV": 0.27, "onset_of_direct_absorption_at_10_per_μm_eV": 4.14, "direct_absorption_at_589_nm_per_μm": 0, "efficiency_of_an_ideal_solar_cell_0.5_μm_thick_by_direct_absorption_percent": 0.5}, "ground_state": {"method": "r²SCAN", "program": "dft", "energy_above_hull_meV_per_atom": 0, "magnetic_order": "none"}, "notes_on_the_results": {"notes": ["Every transition is moved up by 0.97 eV, which makes the least direct gap 3.66 eV, as in HSE06. The band gap in HSE06 is 3.43 eV, and without phonons nothing is absorbed between the two.", "The transition across r²SCAN's least direct gap, at Γ, is allowed: its Kane energy 2|p|²/m is 1.03 eV, as a mean over polarisations (0.00 along a, 0.00 along b and 3.1 along c). That is summed over the 2 transitions within about 0.03 eV of the lowest. Another strong transition lies only 0.11 eV higher, and isn't counted.", "Some polarisation reaches 1 per μm at 3.66 eV, and at 3.93 eV all of them do, a spread of 0.27 eV. By axis, it is first reached at 3.93 eV along a, 3.76 eV along b and 3.66 eV along c.", "Up to 11 eV, the mean ε₂, smoothed by 0.1 eV, has peaks of 2.4 at 4.8 eV, 2.4 at 5.3 eV and 4.0 at 8.4 eV."]}, "run_times": {"this_property": ["HSE06 single point with band energies (33 atoms, 32 k-points, bands at 4 k-points): 47 s on 16 vCPUs (AMD EPYC).", "r²SCAN single point with independent-particle optics, 2 runs (33 atoms, 48 k-points): 32 s (1 k-point for the optics, 49 empty bands) and 8.6 min (86 empty bands, k·p interpolation between the k-points) on 4 vCPUs (AMD EPYC).", "Together these used 49 vCPU-minutes."]}}